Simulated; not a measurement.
{"formula": "Be3Mn4Si3O12S", "space_group": "P-43n", "property": "the elastic constants, and the bulk, shear and Young's moduli", "method": {"name": "small strains, starting from the crystal as relaxed in rev-vdW-DF2", "program": "VASP 6.6.1", "run_in": "rev-vdW-DF2", "as_run": ["VASP strained the relaxed crystal, in rev-vdW-DF2."], "in_general": "The cell is strained slightly along each independent direction, its atoms are relaxed, and the elastic constants are read from the stresses, in the ground state's own method and magnetic order. The moduli are Hill's means for a dense polycrystal at 0 K. They say how a perfect crystal gives at first, and nothing of when it yields or breaks. Our DFT code, VASP or ABINIT gives the forces and stresses, and our own scripts fit the constants to them. Outside our DFT code they also relax the atoms, and they correct VASP's stress for its cutoff."}, "notes": ["VASP strained the relaxed crystal, in rev-vdW-DF2."], "values": {"bulk_modulus_in_GPa": 115, "shear_modulus_in_GPa": 42, "Young's_modulus_in_GPa": 113}, "structure": {"cell": {"a": 8.267}, "sites": [["Be", "6c", 0.25, 0.5, 0], ["Mn", "8e", 0.1665, 0.1665, 0.1665], ["Si", "6d", 0.25, 0, 0.5], ["O", "24i", 0.088, 0.3603, 0.6395], ["S", "2a", 0, 0, 0]], "relaxed_in": "rev-vdW-DF2", "starting_structure": "a calculated one from the Materials Project"}, "notes_on_the_results": {"notes": ["Elastic constants in GPa (atoms relaxed under strains of about 1%, averaged over magnetic domains): C₁₁ = 158, C₁₂ = 93.6, C₄₄ = 51.0.", "A polycrystal, by Hill's mean: bulk modulus 115 GPa, shear modulus 42.5 GPa, Young's modulus 113 GPa, Poisson's ratio 0.34."]}, "run_times": {"this_calculation": ["The learned potential PET-OMat, finite-difference Hessian to precondition DFT's relaxation, 5 runs (46 atoms): 13 to 26 s each on 4 vCPUs (AMD EPYC), summing to 98 s.", "VASP, rev-vdW-DF2 relaxation in a fixed cell for the elastic constants, 5 runs (46 atoms, 36 k-points, spin-polarised): from 19 min (2 steps) to 49 min (4 steps) on 32 vCPUs, summing to 3.2 h.", "Together these used 101 vCPU-hours."]}}